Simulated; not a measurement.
{"guest": "Ir", "face": "tetragonal MoSi₂(110)", "about": "Ir in place of Si, from the face inwards. That bears on whether it gathers at the face of a growing film of MoSi2, or is buried in it. The face was cut from the crystal with a = 3.22, c = 7.87 Å, with Mo and Si outermost.", "method": "Plane-wave PAW DFT in VASP 6.6.1, with its usual datasets at 450 eV. rev-vdW-DF2 made the structures, from the proposals of the learned potential PET-MAD. RPBE, BEEF-vdW and r²SCAN+rVV10 are single points on those, with all lengths scaled to each one's own lattice. The face is an ideal one, in a small cell with no other defect, and energies are electronic unless they say otherwise. The slab is Mo18Si36, 11.4 Å thick with its lowest 18 atoms held, in a cell of 0.54 nm² by 24.9 Å. Its k-mesh is 3×3 for structures and 5×5 for energies, which are extrapolated from a Gaussian smearing of 0.2 eV, and have a dipole correction. The slab's runs have no spin, and each state was tested for a magnet from one start in rev-vdW-DF2. Against rev-vdW-DF2's, lengths are +0.5% in RPBE, +0.0% in BEEF-vdW, -0.5% in r²SCAN+rVV10. The guest is counted from solid Ir, and the atom that it replaces from solid Si, which needn't be in equilibrium with this compound.", "search": "One Si atom was replaced in each of 3 of its planes. At each site, PET-MAD relaxed 32 starts up to 1.5 Å off the site, and DFT the lowest one or two that stayed within 2.4 Å of it and left the other atoms on theirs. Any structure in which whole planes of the film had slid was set aside, even if lower, since these values are for the unfaulted film. The guest may be lower between the atoms, on top of the face, or where a neighbour has filled the site, none of which is sought here, and nor is any barrier.", "known_errors": ["Our check against measurements, mostly quoted ones, had only lone atoms in pure metals, with no halogen and only two on a lattice site. It added the interstitials' zero-point energies. For the deepest H's energy against the enthalpy of solution in the bulk, in 14 cases (H), rev-vdW-DF2 was off by a mean 0.11 eV (24% of their mean size), and by 21% in the changes between them, which met our mark. The first figure is 42% in RPBE, 52% in BEEF-vdW and 23% in r²SCAN+rVV10. For the face's state against the deepest, beside the enthalpy of segregation, in 15 cases (C, S, Si and H), rev-vdW-DF2 was off by a mean 0.29 eV (23% of their mean size), and by 56% in the changes between them, which missed our mark. The first figure is 25% in RPBE, 25% in BEEF-vdW and 30% in r²SCAN+rVV10. Those on a lattice site were off by 0.70 eV (50%) and 0.75 eV (79%), against measurements that we had marked beforehand as weak.", "In random samples, the differences between a case's states and tops moved by a mean 0.01 eV (1% of their mean size) and at most 0.10 eV, in 174 cases, with two more k-points each way in rev-vdW-DF2. Lone atoms' formation energies then moved by a mean 0.01 eV (1% of their mean size) and at most 0.14 eV, in 171 cases. The Bader charges' grid wasn't tested.", "Our DFT code, a second code with its own datasets, differed on the energies between states and tops by a mean 0.02 eV (1% of their mean size) and at most 0.14 eV, in 122 cases, and in r²SCAN+rVV10 by a mean 0.02 eV (1% of their mean size) and at most 0.15 eV, in 122 cases. It didn't repeat the formation energies.", "On lattice sites, a larger slab moved those differences in rev-vdW-DF2 by a mean 0.11 eV (13% of their mean size) and at most 0.53 eV, in 18 cases, and the formation energies by a mean 0.09 eV (5% of their mean size) and at most 0.59 eV, in 20 cases.", "Between the atoms, a larger slab moved those differences in rev-vdW-DF2 by a mean 0.08 eV (4% of their mean size) and at most 0.37 eV, in 9 cases, and the formation energies by a mean 0.05 eV (4% of their mean size) and at most 0.20 eV, in 9 cases.", "With three times the starts, on the same potential, 1 of 119 states and 1 of 15 tops were new or over 0.05 eV lower."], "sites": [{"site_under_the_outermost_atoms_Å": 0.0, "the_guest_lies": "in the site", "formation_energy_eV": {"rev-vdW-DF2": -0.15, "RPBE": -0.26, "BEEF-vdW": -0.24, "r²SCAN+rVV10": -0.13, "range": "0.13 eV, 67% of their mean size", "signs": "agree"}, "energy_over_that_at_4.5_Å_eV": {"rev-vdW-DF2": -2.94, "RPBE": -2.99, "BEEF-vdW": -3.08, "r²SCAN+rVV10": -3.25, "range": "0.31 eV, 10% of their mean size", "signs": "agree"}, "in_rev-vdW-DF2": {"move_off_the_site_Å": 0.22, "height_over_the_clean_face's_outermost_atoms_Å": 0.21, "nearest_neighbours_Å": {"Mo": [2.6, 2.6, 2.6, 2.83], "Si": [2.6, 2.65, 2.65, 2.75]}, "bader_charge_e": -0.78, "largest_move_of_a_film_atom_Å": 0.06, "it_and_its_neighbours_Å": "Ir 0.00 0.00 0.21; Mo -1.30 -2.23 -0.13; Mo 2.58 0.01 -0.13; Si 1.30 -2.25 0.04; Mo -1.29 2.24 -0.08; Si -2.65 0.02 0.06; Si 1.31 2.30 0.06; Si -0.65 1.12 -2.21; Mo 0.65 -1.13 -2.30"}}, {"site_under_the_outermost_atoms_Å": 2.3, "the_guest_lies": "in the site", "formation_energy_eV": {"rev-vdW-DF2": 2.19, "RPBE": 2.15, "BEEF-vdW": 2.26, "r²SCAN+rVV10": 2.5, "range": "0.35 eV, 15% of their mean size", "signs": "agree"}, "energy_over_that_at_4.5_Å_eV": {"rev-vdW-DF2": -0.6, "RPBE": -0.58, "BEEF-vdW": -0.58, "r²SCAN+rVV10": -0.61, "range": "0.03 eV, 5% of their mean size", "signs": "agree"}, "in_rev-vdW-DF2": {"move_off_the_site_Å": 0.21, "height_over_the_clean_face's_outermost_atoms_Å": -2.15, "nearest_neighbours_Å": {"Si": [2.52, 2.52, 2.54, 2.65, 2.73], "Mo": [2.54, 2.55, 2.75, 2.75, 2.81]}, "bader_charge_e": -1.01, "largest_move_of_a_film_atom_Å": 0.11, "it_and_its_neighbours_Å": "Ir 0.00 0.00 -2.15; Si 1.40 2.10 -2.25; Si -2.52 -0.16 -2.25; Si -0.58 1.00 0.11; Mo -1.27 2.20 -2.30; Mo 0.76 -1.31 -0.10; Si -0.57 0.99 -4.54; Si 1.36 -2.37 -2.29; Mo 2.75 -0.17 -2.30; Mo -1.23 -2.46 -2.30; Mo 0.73 -1.27 -4.55"}}, {"site_under_the_outermost_atoms_Å": 4.5, "the_guest_lies": "in the site", "formation_energy_eV": {"rev-vdW-DF2": 2.79, "RPBE": 2.73, "BEEF-vdW": 2.84, "r²SCAN+rVV10": 3.12, "range": "0.39 eV, 14% of their mean size", "signs": "agree"}, "in_rev-vdW-DF2": {"move_off_the_site_Å": 0.2, "height_over_the_clean_face's_outermost_atoms_Å": -4.52, "nearest_neighbours_Å": {"Si": [2.49, 2.5, 2.54, 2.54, 2.69], "Mo": [2.56, 2.73, 2.76, 2.77, 2.77]}, "bader_charge_e": -1.07, "largest_move_of_a_film_atom_Å": 0.12, "it_and_its_neighbours_Å": "Ir 0.00 0.00 -4.52; Si 1.37 2.08 -4.53; Si -2.49 -0.15 -4.53; Si -0.57 0.99 -2.25; Si -0.57 0.98 -6.79; Mo -1.28 2.21 -4.54; Si 1.34 -2.33 -4.53; Mo 0.75 -1.31 -2.25; Mo 0.74 -1.29 -6.84; Mo 2.76 -0.16 -4.55; Mo -1.25 -2.47 -4.55"}}], "run_times": ["rev-vdW-DF2 single points on a crystal at several volumes in VASP, 3 runs (1 to 3 atoms): 359 to 444 s each on 16 vCPUs (AMD EPYC).", "RPBE single points on a crystal at several volumes in VASP, 3 runs (1 to 3 atoms): 23 to 72 s each on 16 vCPUs (AMD EPYC).", "BEEF-vdW single points on a crystal at several volumes in VASP, 3 runs (1 to 3 atoms): 226 to 454 s each on 16 vCPUs (AMD EPYC, Intel Xeon).", "r²SCAN+rVV10 single points on a crystal at several volumes in VASP, 3 runs (1 to 3 atoms): 80 to 568 s each on 16 vCPUs (AMD EPYC).", "a search with the learned potential PET-MAD, 4 runs (54 atoms): 30 to 50 s each on 16 vCPUs (AMD EPYC, Intel Xeon).", "rev-vdW-DF2 relaxation of a slab in VASP, with the learned potential PET-MAD choosing the steps, 5 runs (54 atoms): 353 to 757 s each on 16 vCPUs (AMD EPYC, Intel Xeon).", "rev-vdW-DF2 single point on a slab in VASP, with Bader's charges by critic2, 4 runs (54 atoms): 416 to 678 s each on 16 vCPUs (AMD EPYC).", "RPBE, BEEF-vdW and r²SCAN+rVV10 single points on a slab in VASP, 4 runs (54 atoms): 1,794 to 2,724 s each on 16 vCPUs (AMD EPYC, Intel Xeon).", "rev-vdW-DF2 test for spin in VASP, 4 runs (54 atoms): 1,073 to 5,771 s each on 16 vCPUs (AMD EPYC, Intel Xeon)."]}